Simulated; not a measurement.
{"property": "XPS core-level shifts at a defect", "host": "monoclinic ZrO₂", "formula": "ZrO2", "space_group": "P2_1/c", "defect": "Cl on a site of O", "symbol": "Cl_O(-1)", "charge": -1, "series": ["Core-level shifts of Cl in monoclinic ZrO₂", "Core-level shifts of the host's atoms around a guest on a site of O in monoclinic ZrO₂"], "method": "Every value is calculated by DFT, and not measured, in the plane-wave PAW program VASP 6.6.1. The cell has 144 sites, on a lattice from r²SCAN in our DFT code, with one mean-value k-point, a cutoff of 410 eV and the PAW files Cl_GW, O and Zr_sv. The start is the lowest state of this charge in an earlier search of many sites, shapes and spins, in r²SCAN and HSE06. Its relaxation is in the meta-GGA r²SCAN, as a closed shell. That state's bonds, charges and core levels are used to choose at most three atoms, within 5.5 Å of the defect. On that structure, r²SCAN, the screened hybrid HSE06 and the GGA PBEsol give each one's binding energy as the difference of two total energies (ΔSCF), without and with a whole core hole. Its electron leaves the cell, the valence electrons relax, and the atoms and the other core electrons are held. The hole has no spin, and there is no spin–orbit coupling. Such an energy holds a constant of the PAW file, so only its shift is given, from a reference in the same supercell. Our own code aligns each cell with the perfect one by its far atoms' core levels, and takes out the potential of a charged defect's images, as Kumagai and Oba's point charges (Phys. Rev. B 89, 195205) in the crystal's calculated static permittivity. Bader charges are from critic2, with the smooth valence density summed in the whole density's basins, so they can differ from all-electron ones. The warm-ups start from neutral atoms' density, which in a charged cell draws a harmless warning from VASP's mixer (BRMIX).", "definitions": "A positive shift is to a higher binding energy. It's that between two peaks of one sample, with one Fermi level, in the limit of few defects. A defect that moves the Fermi level also moves all the peaks together, which isn't counted. A charged defect's own potential is counted, with no screening by free carriers or by a nearby defect of the other sign. The initial-state part is from the Kohn–Sham core level in the ground state, and the screening part is the rest, which is negative where the electrons screen the hole better than at the reference. The final state is the one that an SCF with a closed shell reached, and there are no satellites, widths or intensities. Few atoms lie beside a dilute defect, so a shift doesn't show that its peak could be seen. A small v is a vacancy.", "lab_check": "This method missed its lab check, whose mark was a mean miss of 25%. On 36 shifts of a host's atom with one or two known bonds changed, r²SCAN's mean miss was 0.63 eV, or 56% of the measured shifts' mean size (59% in HSE06 and 52% in PBEsol). Of the 34 that were measured at 0.3 eV or more, it gave 33 the right sign and 1 almost no shift, but it gave the smaller shift of Si–H in silicon the wrong sign. All are lines of O, C, Si, Ge or As, so no metal's line was checked, and none was measured at a lone defect in a bulk crystal. They are of the same bond at a surface, at an interface or in a film, where its strain, screening and charge differ. Our shift was too large in 13 of the 14 where our defect was charged (mostly O–H), and too small in 15 of the 22 where it was neutral. On 6 shifts between two forms of a guest, mostly in heavily doped or implanted samples, r²SCAN's mean miss was 2.55 eV (89%), with every sign right. Most of that miss is from two shifts in SiO₂ between forms of opposite charge, which it made about 2.5 times too large.", "known_error": "In our tests in r²SCAN, a cell about twice as large moved 35 shifts at 16 charged defects by a mean 0.02 eV (1.5% of their mean size) and at most 0.08, and 12 shifts at 6 neutral ones by a mean 0.04 eV (6%) and at most 0.15, at a deep defect in silicon. A cutoff of 600 eV with harder PAW files for the light elements moved 20 shifts by a mean 0.01 eV (0.7%). Like atoms' core levels in the perfect cells differ by up to 0.04 eV, and mostly by under 0.01, so a shift of under 0.1 eV means little. Searching 61 defects again, with three times the random moves, found a lower state at 7 of their 183 stable charges (4%).", "notes": ["A list of an atom's neighbours stops at twelve or fourteen, and may skip mere contacts, so more atoms can lie within its range of lengths."], "lines": [{"line": "Cl 2p", "atom": "Cl1", "which": "the defect's own Cl", "neighbours_in_r²SCAN": "4 Zr at 2.44 to 3.18 Å and 9 O at 2.64 to 3.10 Å", "Bader_charge_in_r²SCAN_e": -0.7, "against": "the line of Cl_O(+1) in the same crystal", "note": "With the hole the lowest empty level lies only 0.12 eV in r²SCAN and 0.11 eV in PBEsol above the highest filled one, at this k-point, and the far atoms feel only part of the charge that they do of a hole in the perfect crystal (68% in r²SCAN and 66% in PBEsol). So some charge may have fallen towards that hole, or another final state may lie close by, and this shift is less sure.", "shift_eV": {"r²SCAN": -0.52, "HSE06": -0.63, "PBEsol": -0.47}, "agreement_between_methods": "The three methods agree on the sign. They span 0.16 eV, or 30% of their mean size.", "parts_in_r²SCAN_eV": {"initial_state": -0.39, "screening": -0.13}, "alignment_and_images_included_in_r²SCAN_eV": -0.28, "reference_sites_in_r²SCAN": [{"neighbours": "5 Zr at 2.43 to 3.29 Å and 9 O at 2.64 to 3.04 Å", "Bader_charge_e": -0.68}]}, {"line": "Zr 3d", "atom": "Zr2", "which": "the Zr whose bonds the defect changes most, or one of several such, which is on or near a site of its own, 2.4 Å from the nearest part of the defect", "neighbours_in_r²SCAN": "6 O at 2.14 to 2.25 Å and 1 Cl at 2.44 Å", "Bader_charge_in_r²SCAN_e": 2.31, "against": "the line of Zr in the perfect crystal", "note": "With the hole the far atoms feel only part of the charge that they do of a hole in the perfect crystal (40% in r²SCAN and 66% in HSE06). So some charge may have fallen towards that hole, or another final state may lie close by, and this shift is less sure.", "shift_eV": {"r²SCAN": -2.39, "HSE06": -3.01}, "no_value": {"PBEsol": "With the core hole, the far atoms feel about half of the usual charge or less, by a rough test of ours. So unless a filled defect level is only polarised, the valence band may have given the defect much of an electron, leaving a hole spread over the cell, whose energy this cell can't give."}, "agreement_between_methods": "The two methods agree on the sign. They span 0.62 eV, or 23% of their mean size.", "parts_in_r²SCAN_eV": {"initial_state": -0.96, "screening": -1.43}, "alignment_and_images_included_in_r²SCAN_eV": -0.05, "reference_sites_in_r²SCAN": [{"neighbours": "7 O at 2.05 to 2.27 Å", "Bader_charge_e": 2.66}]}, {"line": "O 1s", "atom": "O19", "which": "of the O at and around the defect, the one with the largest initial-state shift, which is on or near a site of its own, 4.4 Å from the nearest part of the defect", "neighbours_in_r²SCAN": "4 Zr at 2.06 to 2.28 Å", "Bader_charge_in_r²SCAN_e": -1.34, "against": "the line of O on the same kind of site in the perfect crystal", "note": "With the hole the lowest empty level lies only 0.08 eV in r²SCAN and 0.08 eV in PBEsol above the highest filled one, at this k-point, and the far atoms feel only part of the charge that they do of a hole in the perfect crystal (54% in r²SCAN, 56% in HSE06 and 57% in PBEsol). So some charge may have fallen towards that hole, or another final state may lie close by, and this shift is less sure.", "shift_eV": {"r²SCAN": 0.22, "HSE06": 0.25, "PBEsol": 0.21}, "shift_from_the_mean_line_of_all_its_sites_eV": {"r²SCAN": 0.44, "HSE06": 0.5, "PBEsol": 0.44}, "agreement_between_methods": "The three methods agree on the sign. They span 0.04 eV, or 18% of their mean size.", "parts_in_r²SCAN_eV": {"initial_state": 0.27, "screening": -0.05}, "alignment_and_images_included_in_r²SCAN_eV": -0.04, "reference_sites_in_r²SCAN": [{"is_this_atom's": true, "share": 0.5, "neighbours": "4 Zr at 2.15 to 2.27 Å", "Bader_charge_e": -1.36, "shift_from_the_mean_eV": 0.22}, {"share": 0.5, "neighbours": "3 Zr at 2.05 to 2.16 Å", "Bader_charge_e": -1.3, "shift_from_the_mean_eV": -0.22}]}], "structure_in_r²SCAN": {"shape": "One Cl lies 0.66 Å from a 3-fold site of O, with 3 Zr at 2.44 to 2.62 Å and 9 O at 2.64 to 3.10 Å. The site of O that holds Cl is of kind 2 of 2, which has 3 Zr at 2.05 to 2.16 Å in the perfect crystal.", "largest_force_eV_per_Å": 0.03, "triplet_above_the_closed_shell_at_this_structure_and_k_point_eV": 0.14, "nearest_and_most_shifted_atoms": {"columns": "atom, x, y and z (Å from the defect's middle), Bader charge (e), and initial-state shift (eV; Cl 2p, O 1s and Zr 3d) from its own site in the perfect crystal, or for one of the defect's own atoms from its reference", "rows": ["Cl1 0.000 0.000 0.000 -0.70 -0.39", "Zr2 -2.222 0.959 0.293 +2.31 -0.96", "Zr3 1.198 -2.106 -0.274 +2.59 +0.00", "Zr4 0.607 0.384 2.524 +2.60 +0.06", "O5 -0.834 2.471 -0.419 -1.30 -0.26", "O6 2.091 -0.860 1.452 -1.36 +0.00", "O7 0.420 -1.427 -2.282 -1.30 -0.23", "O8 -1.195 1.417 2.130 -1.32 +0.03", "O9 1.674 1.900 1.268 -1.36 -0.10", "O10 -2.589 -0.697 -1.186 -1.36 -0.23", "O11 2.654 -0.785 -1.185 -1.36 -0.12", "O12 -0.671 -2.905 -0.434 -1.30 +0.05", "O13 2.127 1.774 -1.390 -1.36 -0.15", "Zr14 1.466 0.276 -2.804 +2.64 -0.10", "O15 -0.296 1.326 -3.024 -1.31 -0.10", "Zr16 3.245 0.737 0.247 +2.65 -0.04", "Zr17 0.982 3.369 -0.184 +2.61 -0.26", "Zr18 -1.450 2.922 -2.363 +2.63 -0.24", "O19 2.174 -3.505 -1.422 -1.34 +0.27", "Zr20 -3.689 0.303 -2.798 +2.63 -0.30", "Zr21 -4.544 0.292 2.474 +2.57 -0.53", "Zr22 -4.120 3.394 -0.163 +2.51 -0.74"]}, "references": {"Cl_O(+1)": "One Cl lies 0.68 Å from a 3-fold site of O, with 3 Zr at 2.43 to 2.63 Å and 9 O at 2.64 to 3.04 Å. The site of O that holds Cl is of kind 2 of 2, which has 3 Zr at 2.05 to 2.16 Å in the perfect crystal."}, "primitive_cell_Å": ["5.1534 0.0000 -0.0098", "0.0000 5.2249 0.0000", "-0.8617 0.0000 5.2606"], "supercell_matrix": [[-1, -2, -1], [1, -2, 1], [-2, 1, 1]], "nearest_image_Å": 12.5}, "run_times": ["r²SCAN relaxation in VASP, with core levels and a triplet's single point, 2 runs (144 atoms): 1,677 to 2,804 s each on 16 vCPUs (AMD EPYC).", "r²SCAN relaxation of the perfect cell in VASP, with core levels and Bader charges (144 atoms): 405 s on 16 vCPUs (AMD EPYC).", "r²SCAN single point in VASP, and its Bader charges in critic2, 3 runs (144 atoms): 238 to 341 s each on 16 vCPUs (AMD EPYC).", "r²SCAN single points without a core hole and with each, in VASP, from a semilocal warm-up, 4 runs (144 atoms): 319 to 617 s each on 16 vCPUs (AMD EPYC, Intel Xeon).", "HSE06 single point without a core hole, in VASP, from a semilocal warm-up, 3 runs (144 atoms): 642 to 1,484 s each on 16 vCPUs (AMD EPYC, Intel Xeon).", "HSE06 single point with a core hole, in VASP, from a semilocal warm-up, 7 runs (144 atoms): 690 to 10,528 s each on 16 vCPUs (AMD EPYC, Intel Xeon).", "PBEsol single points without a core hole and with each, in VASP, from a semilocal warm-up, 4 runs (144 atoms): 167 to 658 s each on 16 vCPUs (AMD EPYC).", "PBEsol single point without a core hole, in VASP, from a semilocal warm-up (144 atoms): 140 s on 16 vCPUs (AMD EPYC)."]}